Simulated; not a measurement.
{"formula": "ZrMo2O8", "space_group": "Pmn2_1", "property": "Seebeck coefficient against doping and temperature", "of": {"carriers": "electrons"}, "method": {"name": "Boltzmann equation at a constant relaxation time, on r²SCAN's bands with spin–orbit coupling", "program": "The DFT code and BoltzTraP2 26.3.1", "known_error": "In our only tests with gaps over 1 eV in r²SCAN, on three oxides and TiCoSb, whose gaps reach 2.2 eV, it fell short of all 14 measured coefficients, typically by a third. Our checks add no k-points between the lines that a note describes, so a value can occasionally be off by several times what they show, above all where many bands cross near an edge, as in a supercell."}, "notes": ["Each mass is that of one parabolic band with as many electrons and the same conductivity or Seebeck coefficient.", "The values without an axis are for grains of all orientations side by side.", "While one sign of carrier conducts, the coefficient depends on how the relaxation time changes with energy, and not on its length. The second set of values has scattering in proportion to the density of states, which in doped crystals missed measurements by more, nearly always falling short, and sometimes had the wrong sign.", "The highest power factor is sought among the dopings of 10¹⁷ to 10²¹ per cm³ that give the coefficient the carriers' own sign, and leave the Fermi level within 0.5 eV of the gap.", "Doping only moves the Fermi level in the static crystal's bands, which is crude at 10²¹ per cm³. Phonon drag and polarons are left out, and whether the crystal can be so doped or so heated isn't calculated.", "The remaining notes are on the crystal's structure and ground state.", "A real form can lie above another if it is made at high pressure or temperature. DFT can also misrank two forms, as r²SCAN puts rutile above anatase, and hcp Co above bcc.", "In a wide-gap oxide of Ti, V, Nb, Ta, Mo or W, the gap in r²SCAN is typically 0 to 15% below the measured edge of absorption, by our tests."], "caution": "The crystal's structure or ground state is in some doubt; see the notes after the results.", "structure": {"cell": {"a": 5.908, "b": 7.342, "c": 9.194}, "sites": [["Zr", "2a", 0, 0.2389, 0], ["Mo", "2a", 0, 0.078, 0.4012], ["Mo", "2a", 0, 0.5459, 0.676], ["O", "2a", 0, 0.1268, 0.2119], ["O", "2a", 0, 0.2756, 0.4991], ["O", "2a", 0, 0.3494, 0.7951], ["O", "2a", 0, 0.7238, 0.7929], ["O", "4b", 0.2433, 0.9453, 0.447], ["O", "4b", 0.2455, 0.4196, 0.0725]], "relaxed_in": "r²SCAN", "starting_structure": "a calculated one from the Materials Project"}, "values": {"net_doping_per_cm3": [1e+18, 1e+19, 1e+20, 1e+21], "seebeck_coefficient_microvolt_per_K": {"300 K": [-490, -294, -121, -32], "600 K": [-585, -388, -200, -73], "900 K": [-654, -457, -265, -112]}, "seebeck_coefficient_with_scattering_by_density_of_states_microvolt_per_K": {"300 K": [-439, -245, -78, 47], "600 K": [-523, -326, -136, 24], "900 K": [-580, -382, -188, -14]}, "seebeck_coefficient_by_axis_microvolt_per_K": {"a": {"300 K": [-491, -296, -123, -27], "600 K": [-586, -388, -200, -66], "900 K": [-651, -454, -261, -104]}, "b": {"300 K": [-488, -292, -117, 8], "600 K": [-572, -375, -184, -35], "900 K": [-631, -433, -240, -79]}, "c": {"300 K": [-489, -294, -121, -54], "600 K": [-592, -395, -210, -96], "900 K": [-670, -472, -282, -133]}}, "conductivity_over_relaxation_time_1e18_per_ohm_m_s": {"300 K": [0.029, 0.28, 2.7, 14], "600 K": [0.024, 0.23, 2.2, 12], "900 K": [0.017, 0.17, 1.6, 10]}, "conductivity_over_relaxation_time_by_axis_1e18_per_ohm_m_s": {"a": {"300 K": [0.04, 0.4, 3.8, 20], "600 K": [0.033, 0.33, 3.1, 17], "900 K": [0.024, 0.23, 2.2, 14]}, "b": {"300 K": [0.018, 0.18, 1.6, 6.1], "600 K": [0.014, 0.14, 1.3, 5.3], "900 K": [0.0091, 0.091, 0.83, 4.3]}, "c": {"300 K": [0.028, 0.28, 2.6, 16], "600 K": [0.024, 0.23, 2.2, 14], "900 K": [0.018, 0.18, 1.7, 12]}}, "fermi_level_above_the_conduction_band_bottom_eV": {"300 K": [-0.08, -0.02, 0.07, 0.26], "600 K": [-0.23, -0.11, 0.03, 0.23], "900 K": [-0.41, -0.23, -0.04, 0.18]}, "conductivity_mass_in_electron_masses": {"300 K": [0.99, 0.99, 1.1, 2.0], "600 K": [1.2, 1.2, 1.3, 2.3], "900 K": [1.7, 1.7, 1.8, 2.8]}, "seebeck_mass_in_electron_masses": {"300 K": [0.97, 0.97, 0.98, 1.1], "600 K": [1.0, 1.0, 1.0, 1.3], "900 K": [1.2, 1.2, 1.2, 1.4]}, "highest_power_factor_over_relaxation_time_1e10_W_per_m_K2_s": {"300 K": 4.0, "600 K": 9.3, "900 K": 14}, "doping_at_that_power_factor_per_cm3": {"300 K": 7e+19, "600 K": 2e+20, "900 K": 4e+20}, "seebeck_coefficient_at_that_power_factor_microvolt_per_K": {"300 K": -144, "600 K": -154, "900 K": -164}, "gap_of_these_bands_eV": 3.62}, "ground_state": {"method": "r²SCAN", "program": "dft", "energy_above_hull_meV_per_atom": 8, "magnetic_order": "none"}, "notes_on_the_results": {"notes": ["The bands have a gap of 3.62 eV, against a gap of 3.62 eV without spin–orbit coupling.", "Within 0.3 eV of their bottom, the conduction bands have minima at the zone-boundary point k = (0, 0.5, 0) (one valley). Here k is in the reciprocal axes of the conventional cell. Valleys with a barrier of under 15 meV between them count as one. Where two bands cross, the interpolation can make the crossing look like a valley.", "The sums count the calculated bands' states within 1.2 eV of the band edges, with BoltzTraP2's limit on the Fermi function's argument (fd._FD_XMAX) set to 60. For the second set, our script finds the mean squared velocity at each energy in bins of 0.005 meV, on up to eight randomly shifted k-meshes.", "BoltzTraP2 interpolated the bands from 319 k-points that symmetry leaves distinct, and misses further points near the edges by about 1 meV. The crystal's lattice planes lie up to 9.2 Å apart, so each k-point near a band edge was put on a line of 12 across the zone, at right angles to those planes. As a check, the sums were repeated with lines of half as many, and with a Fourier series that is smoother from one line to the next, each time with other random shifts. That changes the given tables of Seebeck coefficients and conductivities by 2% or less, with a coefficient's size taken as at least 86 μV/K and at most 500.", "The remaining notes are on the crystal's structure and ground state.", "The crystal lies 8 meV per atom above another structure of this formula, a measured one (COD 1540280) in space group C2/c."]}, "run_times": {"this_property": ["r²SCAN+SOC single point with band energies, 5 runs (22 atoms, 24 k-points): from 47 s (bands at 14 k-points) to 6.7 min (bands at 112 k-points) on 16 vCPUs, summing to 15 min.", "BoltzTraP2, band interpolation and Boltzmann transport, 3 runs (22 atoms, 52 bands): from 35 s to 38 s (both of those: 319 irreducible k-points) on 4 vCPUs (Intel Xeon), summing to 1.8 min.", "BoltzTraP2, band interpolation and search for valleys (22 atoms, 52 bands, 100 irreducible k-points): 5 s on 4 vCPUs (AMD EPYC).", "Together these used 4.1 vCPU-hours."]}}